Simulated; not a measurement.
{"formula": "Ba4Mn3ZrO12", "space_group": "R-3m", "property": "magnetic ground state among collinear orders", "method": {"name": "r²SCAN+U (U = 1.7 eV on Mn)", "program": "dft", "known_error": "On oxides and halides with a U in our tests, it told rightly whether a magnet has a net moment or is an antiferromagnet in 158 of 184, missed measured ordered moments by 0.3 μB on average, and gave an order to 10 of 11 that really have none. Its competing phases and elements may have used one too. Put on one zero, their energies agreed within 0.13 meV per atom in nine of ten, but about one magnetic run in fifty ended in another state."}, "notes": ["The moments are spins alone, and a site's is that within a sphere whose radius is about 0.4 of its atom's shortest bond.", "A label such as Mn1 counts that element's sites, in the structure's order.", "In our tests on oxides, the gap in r²SCAN with a U missed measured ones by 0.5 eV on average, and was about as often too wide as too narrow."], "caution": "Some of these results are doubtful; see the notes after them.", "structure": {"cell": {"a": 5.742, "c": 28.176}, "sites": [["Ba", "6c", 0, 0, 0.2147], ["Ba", "6c", 0, 0, 0.3705], ["Mn", "3a", 0, 0, 0], ["Mn", "6c", 0, 0, 0.0887], ["Zr", "3b", 0, 0, 0.5], ["O", "18h", 0.1466, 0.8534, 0.9569], ["O", "18h", 0.1606, 0.8394, 0.1245]], "relaxed_in": "r²SCAN+U (U = 1.7 eV on Mn)", "starting_structure": "a calculated one from the Open Quantum Materials Database"}, "values": {"magnetic_order": "antiferromagnetic", "kind_of_order_is_decided_in_this_method": true, "net_moment_μB_per_formula_unit": 0.0, "site_moments_μB": {"Mn1": [2.54, -2.54], "Mn2": [2.56, -2.56]}, "list_of_orders": [{"order": "the ground state's order (spins opposed in all of the Mn1–Mn2 pairs at 2.52 Å and all of the Mn2–Mn2 pairs at 5.49 Å)", "energy_meV_per_magnetic_atom": -27}, {"order": "spins opposed in all of the Mn1–Mn2 pairs at 2.52 Å and 2/3 of the Mn2–Mn2 pairs at 5.49 Å", "energy_meV_per_magnetic_atom": -27}, {"order": "spins opposed in all of the Mn1–Mn2 pairs at 2.52 Å and 1/3 of the Mn2–Mn2 pairs at 5.49 Å", "energy_meV_per_magnetic_atom": -25}, {"order": "parallel spins", "energy_meV_per_magnetic_atom": 0}]}, "ground_state": {"method": "r²SCAN+U", "program": "dft", "energy_above_hull_meV_per_atom": 0}, "notes_on_the_results": {"notes": ["By their coarse meshes of k-points, the list's energies can be several meV off.", "Spins are opposed in all of the Mn1–Mn2 pairs at 2.50 Å. The spins form alternating (001) layers, 2.5 to 4.4 Å apart.", "This is the lowest state found from 12 collinear starts. The list's distances and energies, per Mn, are from rougher runs with fewer k-points, on the structure relaxed from parallel spins. With the two compared states relaxed and with the full k-points, this state lies 29 meV per Mn below parallel spins. The list leaves out further states, from −20 up."]}}